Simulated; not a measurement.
{"property": "formation energy and charge levels of a defect in a 2D semiconductor or insulator", "host": "monolayer MoS₂ (2H)", "formula": "MoS2", "defect": "Pb on a site of S", "symbol": "Pb_S", "series": ["Atoms on a site of S, in monolayer MoS₂, with what is put in changing", "Monolayers with Pb on the site of an anion, with the host changing"], "method": "Plane-wave PAW DFT in our DFT code, on a free-standing monolayer that repeats only in its plane, with no symmetry and no vibrations. r²SCAN+rVV10 made 67 rough relaxations in a cell of 48 sites at one k-point, from different sites, remade bonds, random moves and net spins, and from the lowest neutral shapes among 120 relaxations in the learned potential PET-MAD and in another. r²SCAN+rVV10 relaxed the lowest few at each charge in the main cell of 108 sites at Γ, and HSE06, which has no dispersion here, relaxed the lowest few of those, and each charge's shape at the next. r²SCAN+rVV10 also tried HSE06's lowest. rev-vdW-DF2 relaxed only r²SCAN+rVV10's lowest, or failing that HSE06's. Each of these three functionals has its own lattice, which is held. Forces were brought under 0.025 eV/Å. The charges from −2 to +2 were tried. The screened hybrid is a single point on HSE06's structure. It is r²SCAN with a share of exact exchange that follows the sheet's calculated screening, from 6% at short range to 100% at long range. Spin–orbit coupling is only in the values that name it, which are single points with any moment along the normal. Each listed charge's lowest state in the main cell was tested by our DFT code's search for lower electronic states. A charged cell is corrected to a lone defect by our own form of the dielectric-slab correction (after Komsa and others, Phys. Rev. X 4, 031044), with r²SCAN+rVV10's static polarisabilities and the far atoms' potentials.", "lab_check_and_known_error": "This kind missed its lab check for levels, sites and ionisation energies, and passed it for the type of doping. The levels were measured by tunnelling in Mo and W dichalcogenides on substrates, while these sheets are free, and are themselves uncertain by 0.1 to 0.35 eV. With spin–orbit shifts added, HSE06's one-electron levels missed 21 measured depths by 0.30 eV on average (14% of the gap, against a mark of 10%), mostly by being shallower, and ordered 87% of clearly different pairs rightly. Its charge transition levels missed 12 by 0.29 eV (15%), the screened hybrid's by 0.27 (14%), and both ordered only 55% rightly. HSE06 had the measured type of doping in 24 of 26 cases, and the site, shape or spin in 10 of 14, some of them measured on thicker crystals, and two hosts' ionisation energies missed by 3% on average. Before doubtful measurements were set aside those were 25 of 29, 10 of 15 and, for three hosts, 6%. No formation energy was checked against a measurement. In r²SCAN+rVV10, and mostly in Mo and W dichalcogenides, a cell about twice as large moved formation energies and levels by 0.02 eV on average (under 1% of the mean energy or gap), though a shallow carrier's can move by 0.2. In that functional VASP repeated 49 formation energies to 0.02 eV on average (0.7% of their mean size), and 99 levels to under 0.01 eV (0.3% of the gap). In 59 cases from across this kind, a search with three times the starts found an HSE06 state that was over 0.1 eV lower (4% of a typical gap) at 10 of 195 charges, by up to 0.85 eV, though at none in a Mo or W dichalcogenide.", "definitions": "A defect counts as named while its guests stay near their sites and no other atom leaves its own by most of a bond. Other defects of the same atoms, such as swaps, weren't searched in full. Charge transition levels are thermodynamic, between the lowest shapes and spins found at each charge, and include the weakly screened energy of charging a sheet in vacuum. Of the band gaps, only the screened hybrid's and G₀W₀'s have that energy too, so a level just beyond another method's edge (a negative depth) can be inside a free sheet's gap. The screened hybrid's depths can be a few tenths of an eV too large, as its gap is mostly wider than G₀W₀'s and lacks spin–orbit coupling. A substrate or a dielectric would narrow the gap, and make donors and acceptors shallower. A carrier spreads over the cell if its mean weight on the outer half of the atoms is over 60% of that on all. A charge that is only such a carrier isn't counted, and a method that doesn't hold a charge has no value for its levels. A defect that is positive at mid-gap acts as a donor, and one that is negative as an acceptor, while a neutral one may still be a deep trap. There two charges are given where a level lies within 0.1 eV, and a neutral defect's spread carrier counts as given up. The screening length is 2π times the in-plane polarisability. One-electron levels are Kohn–Sham eigenvalues above that method's valence band, aligned by the far atoms with no charge correction. They're among the ten bands on either side of the last filled one, less those that spread over the cell. Without spin or spin–orbit coupling each holds two electrons. HSE06's solid reservoirs have r²SCAN+rVV10's cells, which are scaled to its own minimum unless they hold layers, chains or molecules. In a limit that is rich in one of the host's elements, the monolayer sets the other's, and no further compound is considered. A method in which the monolayer is unstable against its elements has no such limits. Heights count from the bent sheet, and nearest atoms are in Å from the defect's middle, with z along the normal. Moments are Hirshfeld's. A small v is a vacancy.", "notes": [], "host_values": {"lattice_constants_Å": {"HSE06": [3.15], "r²SCAN+rVV10": [3.172], "rev-vdW-DF2": [3.17]}, "bonds_in_HSE06_Å": {"Mo–S": [2.39]}, "band_gap_eV": {"HSE06": 2.22, "screened hybrid": 2.75, "r²SCAN+rVV10": 1.77, "rev-vdW-DF2": 1.73, "r²SCAN+rVV10 with spin–orbit coupling": 1.73, "G₀W₀ from r²SCAN, on HSE06's structure": 2.49}, "valence_band_from_the_vacuum_eV": {"HSE06": -6.38, "screened hybrid": -6.66, "r²SCAN+rVV10": -6.16, "rev-vdW-DF2": -6.16, "r²SCAN+rVV10 with spin–orbit coupling": -6.12}, "static_screening_length_in_r²SCAN+rVV10_Å": 42.2, "formation_energy_eV_per_formula_unit": {"HSE06": -2.92, "r²SCAN+rVV10": -2.78, "rev-vdW-DF2": -2.68}}, "formation_energy_when_neutral_eV": {"from fcc Pb and α-S": {"HSE06": 2.64, "r²SCAN+rVV10": 2.68, "rev-vdW-DF2": 2.72}, "on the two limits": "They are lower bounds, since a guest's own compounds with the host's elements may form first, which can raise them by several eV.", "Mo-rich, with Pb from fcc Pb": {"HSE06": 1.18, "r²SCAN+rVV10": 1.29, "rev-vdW-DF2": 1.38}, "S-rich, with Pb from fcc Pb": {"HSE06": 2.64, "r²SCAN+rVV10": 2.68, "rev-vdW-DF2": 2.72}}, "charge_with_the_Fermi_level_at_mid_gap": {"HSE06": "0", "screened hybrid": "0", "r²SCAN+rVV10": "0", "rev-vdW-DF2": "0"}, "charges_stable_within_the_gap": {"HSE06": [1, 0, -1], "screened hybrid": [1, 0, -1]}, "charge_transition_levels": [{"transition": "(+2/+1)", "from_the_vacuum_eV": {"HSE06": -6.79, "screened hybrid": -6.8, "r²SCAN+rVV10": -6.8, "rev-vdW-DF2": -6.77, "r²SCAN+rVV10 with spin–orbit coupling": -6.83}, "above_the_valence_band_eV": {"HSE06": -0.42, "screened hybrid": -0.14, "r²SCAN+rVV10": -0.64, "rev-vdW-DF2": -0.61, "r²SCAN+rVV10 with spin–orbit coupling": -0.7}, "below_the_conduction_band_eV": {"HSE06": 2.64, "screened hybrid": 2.89, "r²SCAN+rVV10": 2.4, "rev-vdW-DF2": 2.33, "r²SCAN+rVV10 with spin–orbit coupling": 2.43}}, {"transition": "(+1/0)", "from_the_vacuum_eV": {"HSE06": -5.9, "screened hybrid": -5.87, "r²SCAN+rVV10": -5.89, "rev-vdW-DF2": -5.85, "r²SCAN+rVV10 with spin–orbit coupling": -5.9}, "above_the_valence_band_eV": {"HSE06": 0.48, "screened hybrid": 0.78, "r²SCAN+rVV10": 0.27, "rev-vdW-DF2": 0.31, "r²SCAN+rVV10 with spin–orbit coupling": 0.23}, "below_the_conduction_band_eV": {"HSE06": 1.74, "screened hybrid": 1.97, "r²SCAN+rVV10": 1.5, "rev-vdW-DF2": 1.41, "r²SCAN+rVV10 with spin–orbit coupling": 1.5}}, {"transition": "(0/-1)", "from_the_vacuum_eV": {"HSE06": -4.63, "screened hybrid": -4.63, "r²SCAN+rVV10": -4.7, "rev-vdW-DF2": -4.8, "r²SCAN+rVV10 with spin–orbit coupling": -4.75}, "above_the_valence_band_eV": {"HSE06": 1.74, "screened hybrid": 2.02, "r²SCAN+rVV10": 1.46, "rev-vdW-DF2": 1.36, "r²SCAN+rVV10 with spin–orbit coupling": 1.37}, "below_the_conduction_band_eV": {"HSE06": 0.48, "screened hybrid": 0.73, "r²SCAN+rVV10": 0.31, "rev-vdW-DF2": 0.37, "r²SCAN+rVV10 with spin–orbit coupling": 0.36}}, {"transition": "(-1/-2)", "from_the_vacuum_eV": {"HSE06": -3.71, "screened hybrid": -3.7, "r²SCAN+rVV10": -3.77, "rev-vdW-DF2": -3.85, "r²SCAN+rVV10 with spin–orbit coupling": -3.76}, "above_the_valence_band_eV": {"HSE06": 2.67, "screened hybrid": 2.96, "r²SCAN+rVV10": 2.39, "rev-vdW-DF2": 2.31, "r²SCAN+rVV10 with spin–orbit coupling": 2.36}, "below_the_conduction_band_eV": {"HSE06": -0.45, "screened hybrid": -0.21, "r²SCAN+rVV10": -0.62, "rev-vdW-DF2": -0.58, "r²SCAN+rVV10 with spin–orbit coupling": -0.63}}], "agreement_of_the_methods": "HSE06, r²SCAN+rVV10 and rev-vdW-DF2 agree on the sign of the formation energy from the elements, and span 0.08 eV, or 3% of the largest. HSE06, screened hybrid, r²SCAN+rVV10 and rev-vdW-DF2 agree on its charge at mid-gap. From the vacuum, the 4 functionals' (+2/+1) levels span 0.03 eV, or 1% of HSE06's gap. From the vacuum, the 4 functionals' (+1/0) levels span 0.05 eV, or 2% of HSE06's gap. From the vacuum, the 4 functionals' (0/-1) levels span 0.17 eV, or 8% of HSE06's gap. From the vacuum, the 4 functionals' (-1/-2) levels span 0.15 eV, or 7% of HSE06's gap.", "states": [{"charge": 2, "method": "HSE06", "net_spin_μB": 0, "structure": "One Pb lies 1.17 Å outwards and 0.31 Å sideways from a site of S, with 1 S at 3.00 Å and 3 Mo at 3.19, 3.26 and 3.46 Å.", "Bader_charges_e": ["Pb +0.92"], "one_electron_levels_in_the_gap_eV": {"HSE06": ["1.04: empty, 59% on Mo, 29% on S, 11% on Pb", "1.07: empty, 59% on Mo, 30% on S, 12% on Pb", "2.07: empty, 45% on Mo, 34% on S, 21% on Pb", "2.18: empty, 53% on Mo, 31% on S, 15% on Pb"], "r²SCAN+rVV10 with spin–orbit coupling": ["0.45 (×2): empty", "0.60 (×2): empty", "1.44 (×2): empty"]}, "charge_correction_eV": 3.29, "nearest_atoms": ["Pb -0.11 -0.11 2.65", "Mo 1.65 0.99 -0.11", "Mo -1.42 0.99 -0.13", "Mo 0.11 -1.66 -0.13", "S -1.43 -2.54 1.49", "S 1.65 -2.53 1.49", "S -1.41 2.76 1.49", "S -2.95 0.09 1.49", "S 3.18 0.10 1.49", "S 1.64 2.77 1.49", "S 0.12 0.11 -1.68"]}, {"charge": 1, "method": "HSE06", "net_spin_μB": 1, "structure": "One Pb lies 1.00 Å outwards and 0.12 Å sideways from a site of S, with 3 Mo at 3.15 (×2) and 3.19 Å.", "largest_moments_μB": ["Mo 0.42", "Mo 0.38", "Pb 0.08", "Mo -0.08"], "Bader_charges_e": ["Pb +0.79"], "one_electron_levels_in_the_gap_eV": {"HSE06": ["0.34: up, filled, 61% on Mo, 31% on S, 8% on Pb", "1.20: up, empty, 59% on Mo, 28% on S, 13% on Pb", "1.29: down, empty, 57% on Mo, 28% on S, 14% on Pb", "1.37: down, empty, 56% on Mo, 29% on S, 16% on Pb"], "r²SCAN+rVV10 with spin–orbit coupling": ["0.31: filled", "0.69: empty", "0.72: empty", "0.89: empty"]}, "charge_correction_eV": 0.85, "nearest_atoms": ["Pb 0.00 0.00 2.49", "Mo 1.61 0.94 -0.10", "Mo -1.44 1.01 -0.12", "Mo 0.14 -1.75 -0.12", "S 3.16 0.04 1.50", "S -2.96 0.07 1.50", "S 1.61 2.73 1.50", "S -1.42 -2.60 1.50", "S -1.44 2.77 1.50", "S 1.67 -2.63 1.50", "S 0.09 0.06 -1.66"]}, {"charge": 0, "method": "HSE06", "net_spin_μB": 2, "structure": "One Pb lies 0.88 Å outwards from a site of S, with 3 Mo at 3.07 Å.", "largest_moments_μB": ["Mo 0.50", "Mo 0.50", "Mo 0.50", "Pb 0.18"], "Bader_charges_e": ["Pb +0.65"], "one_electron_levels_in_the_gap_eV": {"HSE06": ["0.48 (×2): up, filled, 61% on Mo, 30% on S, 9% on Pb", "1.63 (×2): down, empty, 56% on Mo, 28% on S, 17% on Pb"], "r²SCAN+rVV10 with spin–orbit coupling": ["0.44: filled", "0.54: filled", "0.99: empty", "1.21: empty"]}, "nearest_atoms": ["Pb 0.00 0.00 2.39", "Mo 0.00 -1.82 -0.09", "Mo 1.57 0.91 -0.09", "Mo -1.57 0.91 -0.09", "S 1.56 -2.69 1.51", "S 3.10 -0.01 1.51", "S 1.55 2.69 1.51", "S -1.56 -2.69 1.51", "S -1.55 2.69 1.51", "S -3.10 -0.01 1.51", "S 0.00 0.00 -1.61"], "next_states_found": [{"higher_by_eV": {"HSE06": 0.14}, "net_spin_μB": 0, "structure": "One Pb lies 0.88 Å outwards from a site of S, with 3 Mo at 3.05 (×2) and 3.11 Å. Its moments are opposed (a broken-symmetry state), so this isn't a true gap between multiplets."}, {"higher_by_eV": {"HSE06": 0.22}, "net_spin_μB": 0, "structure": "One Pb lies 0.89 Å outwards and 0.14 Å sideways from a site of S, with 3 Mo at 3.03 and 3.09 (×2) Å."}]}, {"charge": -1, "method": "HSE06", "net_spin_μB": 1, "structure": "One Pb lies 0.78 Å outwards and 0.05 Å sideways from a site of S, with 3 Mo at 2.99 (×2) and 3.00 Å.", "largest_moments_μB": ["Mo 0.50", "Mo 0.27", "Pb 0.08", "Mo -0.08", "Mo 0.05"], "Bader_charges_e": ["Pb +0.49"], "one_electron_levels_in_the_gap_eV": {"HSE06": ["0.01: up, filled, 58% on Mo, 41% on S", "0.78: up, filled, 61% on Mo, 28% on S, 11% on Pb", "0.89: up, filled, 60% on Mo, 28% on S, 12% on Pb", "0.03: down, filled, 60% on Mo, 39% on S", "1.07: down, filled, 58% on Mo, 28% on S, 14% on Pb", "1.84: down, empty, 57% on Mo, 27% on S, 16% on Pb"], "r²SCAN+rVV10 with spin–orbit coupling": ["0.04 (×2): filled", "0.75: filled", "0.88: filled", "0.96: filled", "1.33: empty"]}, "charge_correction_eV": 0.73, "nearest_atoms": ["Pb 0.00 0.00 2.31", "Mo -0.06 -1.85 -0.06", "Mo -1.64 0.83 -0.05", "Mo 1.59 0.87 -0.05", "S 1.53 -2.71 1.53", "S -1.58 2.63 1.53", "S -0.02 -0.03 -1.55", "S -1.62 -2.73 1.53", "S 1.55 2.66 1.53", "S -3.18 -0.06 1.53", "S 3.13 -0.04 1.53"]}, {"charge": -2, "method": "HSE06", "net_spin_μB": 0, "structure": "One Pb lies 0.70 Å outwards from a site of S, with 3 Mo at 2.93 Å.", "Bader_charges_e": ["Pb +0.34"], "one_electron_levels_in_the_gap_eV": {"HSE06": ["0.11: filled, 56% on Mo, 30% on S, 14% on Pb", "0.25: filled, 43% on Mo, 30% on S, 27% on Pb", "1.22 (×2): filled, 60% on Mo, 27% on S, 13% on Pb"], "r²SCAN+rVV10 with spin–orbit coupling": ["0.05 (×4): filled", "0.18 (×2): filled", "1.09 (×2): filled", "1.23 (×2): filled"]}, "charge_correction_eV": 3.05, "nearest_atoms": ["Pb 0.00 0.00 2.24", "Mo 0.00 -1.86 -0.03", "Mo -1.61 0.93 -0.03", "Mo 1.61 0.93 -0.03", "S 0.00 0.00 -1.50", "S 1.57 -2.72 1.54", "S 1.57 2.72 1.55", "S -3.14 0.00 1.55", "S -1.57 2.72 1.55", "S 3.14 0.00 1.55", "S -1.57 -2.72 1.55"]}], "run_times": ["r²SCAN+rVV10 single point in our DFT code (48 atoms): 16 s on 4 vCPUs (AMD EPYC).", "r²SCAN+rVV10 rough relaxations of the search, up to eight in turn, in our DFT code, 17 runs (48 atoms): 51 to 1,129 s each on 4 vCPUs (AMD EPYC, Intel Xeon).", "relaxations with a learned potential, and not DFT (48 atoms): 9 s on one shared H100.", "relaxations with the learned potential PET-MAD, and not DFT (48 atoms): 58 s on 16 vCPUs (Intel Xeon).", "r²SCAN+rVV10 single point in our DFT code, 7 runs (108 atoms): 25 to 128 s each on 16 vCPUs (AMD EPYC, Intel Xeon).", "r²SCAN+rVV10 relaxation in our DFT code, 8 runs (108 atoms): 63 to 126 s each on 16 vCPUs (AMD EPYC, Intel Xeon, Intel Xeon 6975P-C, Intel Xeon Platinum 8488C).", "HSE06 single point in our DFT code (108 atoms): 13 s on one H200.", "HSE06 relaxation in our DFT code, 11 runs (108 atoms): 130 to 773 s each on 16 vCPUs (AMD EPYC, Intel Xeon).", "HSE06 search for a lower electronic state in our DFT code, 5 runs (108 atoms): 31 to 46 s each on one H100.", "r²SCAN+rVV10 search for a lower electronic state in our DFT code, 6 runs (108 atoms): 189 to 755 s each on 16 vCPUs (AMD EPYC, Intel Xeon, Intel Xeon 6975P-C).", "screened hybrid single point in our DFT code (108 atoms): 22 s on one H200.", "screened hybrid single point with a search for a lower electronic state in our DFT code, 5 runs (108 atoms): 30 to 83 s each on one H100.", "rev-vdW-DF2 single point in our DFT code (108 atoms): 21 s on 16 vCPUs (AMD EPYC).", "rev-vdW-DF2 relaxation with a search for a lower electronic state in our DFT code, 5 runs (108 atoms): 55 to 221 s each on 16 vCPUs (AMD EPYC, Intel Xeon).", "r²SCAN+rVV10 spin–orbit single point in our DFT code (108 atoms): 10 s on one H200.", "r²SCAN+rVV10 spin–orbit single point with a search for a lower electronic state in our DFT code, 5 runs (108 atoms): 17 to 43 s each on one H100."]}